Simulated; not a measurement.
{"material": "amorphous SiO₂/largely crystalline HfO₂ with an oxide layer of 75% Ti and 25% Y", "family": "dipole layers between amorphous silica and largely crystalline hafnia", "design": {"dopant": "Ti", "codopant": "Y", "share": 25}, "added_cations_1e14_per_cm2": {"Ti": 5.44, "Y": 1.81}, "method": "Learned potentials made this structure. NEP89 quenched the two films, and PET-MAD relaxed them, and then, with every mass set to 25 u, melted the middle of the stack at 5000 K, held it at 3200 K for 4.5 ps, cooled it to 1400 K in 9 ps and then to 100 K, and relaxed it. r²SCAN at 500 eV (PAW, Γ point, dipole correction) then relaxed it for up to 12 steps, towards 0.12 eV/Å. Atoms tagged 0 stayed where the potentials put them, and those tagged 2 moved as one body. The undoped stacks' and crystalline oxides' values were calculated beforehand in the DFT code, with the same PAW files. A threshold shift is the vacuum step of a blank, which is the same stack with a layer of HfO₂, less this stack's.", "check_against_measurements": "This method missed its check: for six elements, differences between mean shifts were 0.32 V off, where 0.25 was allowed and predicting no change gives 0.44. That supports a large change's direction, and not its size. The other quantities are unchecked. Measured with Ti alone, in other stacks: about +0.25 V for 1 nm of its oxide (Maeng et al., Applied Physics Letters 96, 082905, 2010). Measured with Y alone, in other stacks: −0.14 V for 0.1 nm of its oxide, and −0.22 V for 0.7 nm (Zheng et al., IEEE Transactions on Electron Devices, 2022).", "limits": "There is no silicon channel, gate metal or fixed charge, and the layer was put at the interface by hand. The potentials have no explicit long-range electrostatics. PET-MAD's energies favour large dipoles more than r²SCAN's do, so it probably exaggerates differences between layers. The slab's free faces can set its gap. The melt's height is fixed by an assumed volume for each oxide, which the added thickness mostly repeats.", "note": "This is one small glass. Its step scatters from glass to glass by 0.6 to 1.2 V, depending on the layer, so only the mean of many is a prediction. A state's shares are as the DFT code divides it among the atoms, and another division would give other shares.", "zero_of_the_shifts": "The blank only adds HfO₂ to HfO₂, which should shift nothing, yet its vacuum step lies 0.26 ± 0.05 V from that of the stack with no layer, for an unknown cause. So the zero of these shifts is unsure by about that much, and those from the blank were mostly more negative than the measured ones. This layer's mean shift is negative from the blank and positive from the stack with no layer, so the calculation doesn't show which way it moves a threshold.", "threshold_shift_of_all_cells_V": {"mean": -0.105, "standard_error": 0.063, "cells": 127, "mean_from_the_stack_with_no_layer": 0.158}, "r2SCAN": {"vacuum_step_hafnia_less_silica_eV": -2.869, "slab_gap_eV": 3.002, "highest_filled_state_shares": {"Si": 0.03, "O": 0.94, "Hf": 0.0, "Y": 0.03, "Ti": 0.0}, "lowest_empty_state_shares": {"Si": 0.0, "O": 0.21, "Hf": 0.02, "Y": 0.0, "Ti": 0.76}, "threshold_shift_V": 1.253, "largest_force_left_eV_per_angstrom": 0.119, "dopants": {"Ti": {"effective_coordination_number": 4.12, "oxygen_bond_angstrom": 1.846, "share_of_its_oxygens_on_Si": 0.35, "share_of_its_oxygens_on_Hf": 0.57}, "Y": {"effective_coordination_number": 4.53, "oxygen_bond_angstrom": 2.193, "share_of_its_oxygens_on_Si": 0.3, "share_of_its_oxygens_on_Hf": 0.5}}, "Si_O_Si_bridges": 41, "oxygens_on_one_Si": 14, "O_O_bonds": 0}, "structure_from_the_learned_potentials": {"cell_angstrom": [10.5, 10.5, 29.0], "elements": "Si O Si O O O O O O Si O O O O Si Si O Si O Si O O O O Si O Si Si O O Si O O Si Si Si O O O Si O Si O O O Si Si Si Si O O O O O O O O O O O Si Si O O Si O O Si O O O O Hf O O O O O O O O O O O Hf Hf Hf O Hf O O O O O Hf Hf O O Hf O Hf O O O Hf O O O O Hf Hf O O Hf O O O O Hf Hf O O Hf Hf O O Hf O O Hf O O O Hf Hf O O O Hf O Hf O Hf O O Y O Ti O O Ti O Ti O O Ti O O O O O O Ti Ti O Y O", "tags": "11101010110010101110000110000110000010011010110111100110111000100001110011112122211211121222111221212222121122212221211121121112211112211221222211111111111111111111111", "positions_angstrom": [[4.128, 9.92, 11.812], [0.365, 0.97, 10.568], [4.949, 5.298, 12.662], [9.895, 1.526, 6.274], [8.897, 5.649, 11.806], [2.95, 8.216, 5.552], [3.948, 1.06, 11.923], [3.954, 6.67, 8.977], [8.722, 3.424, 13.057], [9.172, 3.225, 14.63], [7.539, 0.433, 5.506], [5.524, 9.154, 5.477], [1.386, 5.084, 12.231], [8.316, 4.594, 7.918], [7.094, 0.074, 11.714], [4.426, 3.384, 8.8], [4.738, 3.682, 12.464], [7.228, 4.62, 9.094], [1.988, 2.994, 10.381], [0.412, 2.685, 6.817], [1.203, 8.597, 7.464], [1.874, 0.763, 8.442], [1.94, 2.366, 6.401], [6.089, 6.004, 11.774], [6.76, 7.068, 10.716], [10.326, 4.081, 6.252], [7.068, 9.426, 5.947], [8.041, 10.284, 8.547], [0.317, 2.795, 8.446], [5.832, 8.104, 9.896], [5.014, 2.275, 11.678], [9.375, 7.399, 7.498], [2.1, 6.208, 7.046], [9.219, 7.242, 5.88], [4.06, 9.236, 6.207], [2.875, 1.327, 7.252], [0.275, 3.058, 14.811], [3.12, 4.274, 8.472], [8.546, 5.795, 5.555], [8.812, 4.07, 11.559], [5.74, 9.689, 11.993], [1.636, 7.568, 6.274], [7.316, 6.165, 9.52], [5.764, 4.244, 8.447], [7.637, 3.762, 10.452], [5.127, 4.072, 15.315], [8.265, 1.59, 6.383], [4.381, 8.248, 9.243], [1.187, 4.385, 10.744], [4.788, 2.758, 10.191], [7.744, 10.322, 10.143], [0.289, 7.352, 5.347], [3.415, 0.221, 6.208], [10.188, 3.784, 10.787], [3.633, 9.183, 10.4], [9.588, 9.929, 8.211], [7.821, 7.946, 11.555], [6.497, 1.609, 11.859], [8.4, 10.294, 12.584], [7.849, 1.303, 7.962], [10.303, 8.498, 8.261], [2.657, 5.803, 8.521], [1.522, 5.629, 9.71], [7.112, 9.356, 7.579], [8.732, 4.411, 6.374], [4.313, 8.902, 7.758], [8.168, 8.371, 5.346], [1.134, 1.846, 9.504], [0.754, 2.846, 19.832], [10.453, 8.182, 9.805], [4.19, 2.051, 7.898], [7.878, 3.098, 5.881], [4.075, 9.527, 18.024], [5.942, 10.304, 18.266], [2.385, 0.229, 18.194], [7.992, 7.29, 16.29], [0.662, 4.127, 23.653], [0.499, 7.898, 12.477], [4.164, 4.127, 23.653], [0.663, 9.376, 23.654], [9.415, 1.718, 21.644], [4.201, 0.608, 19.986], [7.588, 8.047, 19.387], [7.664, 9.375, 23.653], [7.252, 8.891, 17.225], [4.417, 4.673, 18.161], [5.753, 7.19, 19.519], [4.165, 9.376, 23.653], [2.301, 7.074, 19.504], [5.914, 9.693, 21.834], [5.912, 1.72, 21.644], [9.415, 9.692, 21.833], [0.24, 7.441, 16.556], [2.562, 5.603, 18.006], [7.714, 4.041, 17.82], [2.413, 8.225, 23.224], [4.16, 6.935, 23.591], [0.883, 5.598, 19.989], [9.415, 2.976, 23.226], [7.86, 0.394, 20.033], [4.164, 5.56, 22.123], [7.666, 4.126, 23.654], [7.666, 6.934, 23.594], [4.165, 1.686, 23.6], [9.351, 8.988, 19.779], [2.414, 4.445, 21.835], [4.002, 8.304, 19.721], [2.671, 1.747, 14.968], [9.415, 4.44, 21.831], [5.914, 2.975, 23.227], [9.415, 8.225, 23.225], [0.582, 8.199, 19.362], [0.664, 6.934, 23.598], [4.166, 0.314, 22.128], [2.408, 6.971, 21.64], [8.474, 1.821, 15.095], [0.665, 1.685, 23.599], [0.177, 0.252, 19.918], [9.187, 7.184, 12.829], [0.515, 4.372, 18.398], [2.416, 1.723, 21.645], [6.333, 5.34, 18.898], [9.415, 1.858, 19.596], [2.414, 2.977, 23.228], [9.213, 5.416, 18.058], [5.484, 7.868, 17.628], [2.524, 1.806, 19.363], [5.915, 4.443, 21.835], [5.915, 6.969, 21.642], [6.085, 1.475, 19.388], [9.098, 9.645, 17.88], [6.811, 2.091, 17.436], [2.259, 6.658, 14.628], [7.665, 0.31, 22.126], [0.664, 5.562, 22.124], [5.9, 4.51, 16.703], [3.598, 4.18, 15.952], [7.664, 1.684, 23.596], [0.666, 0.313, 22.127], [1.88, 2.851, 17.581], [7.666, 5.56, 22.124], [9.417, 6.968, 21.642], [5.914, 8.226, 23.224], [2.415, 9.697, 21.836], [9.664, 6.185, 14.4], [0.75, 9.508, 17.27], [7.596, 2.983, 19.641], [1.989, 6.68, 12.856], [0.811, 4.994, 16.403], [3.975, 9.919, 16.028], [6.86, 1.411, 15.708], [2.538, 8.036, 17.532], [1.893, 3.126, 15.738], [4.109, 5.758, 19.952], [1.289, 9.857, 15.235], [9.346, 6.131, 16.165], [3.227, 9.404, 13.062], [5.616, 2.577, 14.921], [8.512, 4.297, 15.741], [5.347, 5.274, 14.248], [9.541, 2.915, 17.918], [3.689, 6.277, 12.346], [2.861, 10.37, 14.705], [1.828, 6.583, 16.381], [6.923, 10.127, 15.722], [10.036, 9.724, 11.196], [4.328, 2.892, 18.965]]}, "structure_after_r2SCAN": {"cell_angstrom": [10.5, 10.5, 29.0], "elements": "Si O Si O O O O O O Si O O O O Si Si O Si O Si O O O O Si O Si Si O O Si O O Si Si Si O O O Si O Si O O O Si Si Si Si O O O O O O O O O O O Si Si O O Si O O Si O O O O Hf O O O O O O O O O O O Hf Hf Hf O Hf O O O O O Hf Hf O O Hf O Hf O O O Hf O O O O Hf Hf O O Hf O O O O Hf Hf O O Hf Hf O O Hf O O Hf O O O Hf Hf O O O Hf O Hf O Hf O O Y O Ti O O Ti O Ti O O Ti O O O O O O Ti Ti O Y O", "tags": "11101010110010101110000110000110000010011010110111100110111000100001110011112122211211121222111221212222121122212221211121121112211112211221222211111111111111111111111", "positions_angstrom": [[4.098, 9.891, 11.798], [0.394, 0.936, 10.56], [4.904, 5.253, 12.629], [9.895, 1.526, 6.274], [9.025, 5.55, 11.489], [2.95, 8.216, 5.552], [3.893, 1.025, 11.894], [3.954, 6.67, 8.977], [8.517, 3.427, 12.956], [8.836, 3.064, 14.515], [7.539, 0.433, 5.506], [5.524, 9.154, 5.477], [1.372, 5.012, 12.222], [8.316, 4.594, 7.918], [7.059, 0.062, 11.699], [4.426, 3.384, 8.8], [4.638, 3.653, 12.4], [7.218, 4.599, 9.066], [2.036, 2.957, 10.356], [0.412, 2.685, 6.817], [1.203, 8.597, 7.464], [1.874, 0.763, 8.442], [1.94, 2.366, 6.401], [6.115, 5.932, 11.815], [6.716, 7.02, 10.725], [10.326, 4.081, 6.252], [7.068, 9.426, 5.947], [8.041, 10.284, 8.547], [0.317, 2.795, 8.446], [5.805, 8.08, 9.93], [4.964, 2.235, 11.652], [9.375, 7.399, 7.498], [2.1, 6.208, 7.046], [9.219, 7.242, 5.88], [4.06, 9.236, 6.207], [2.875, 1.327, 7.252], [-0.075, 2.818, 14.74], [3.12, 4.274, 8.472], [8.546, 5.795, 5.555], [8.804, 3.964, 11.446], [5.706, 9.67, 12.008], [1.636, 7.568, 6.274], [7.266, 6.132, 9.526], [5.764, 4.244, 8.447], [7.639, 3.667, 10.356], [4.809, 3.903, 15.202], [8.265, 1.59, 6.383], [4.373, 8.244, 9.234], [1.182, 4.31, 10.728], [4.82, 2.711, 10.163], [7.692, 10.303, 10.132], [0.289, 7.352, 5.347], [3.415, 0.221, 6.208], [10.241, 3.562, 10.86], [3.613, 9.177, 10.38], [9.588, 9.929, 8.211], [7.793, 7.892, 11.562], [6.444, 1.586, 11.876], [8.372, 10.306, 12.557], [7.849, 1.303, 7.962], [10.303, 8.498, 8.261], [2.657, 5.803, 8.521], [1.506, 5.586, 9.718], [7.112, 9.356, 7.579], [8.732, 4.411, 6.374], [4.313, 8.902, 7.758], [8.168, 8.371, 5.346], [1.14, 1.831, 9.492], [0.337, 2.587, 19.681], [10.421, 8.184, 9.818], [4.19, 2.051, 7.898], [7.878, 3.098, 5.881], [3.641, 9.324, 17.958], [5.527, 10.078, 18.151], [1.924, 0.019, 18.069], [7.564, 7.038, 16.294], [0.224, 3.849, 23.503], [0.549, 7.836, 12.455], [3.725, 3.849, 23.503], [0.225, 9.098, 23.504], [8.977, 1.44, 21.494], [3.769, 0.354, 19.828], [7.145, 7.84, 19.281], [7.225, 9.097, 23.503], [6.814, 8.691, 17.087], [4.019, 4.435, 18.03], [5.336, 6.961, 19.381], [3.726, 9.098, 23.503], [1.882, 6.835, 19.366], [5.476, 9.415, 21.684], [5.474, 1.442, 21.494], [8.976, 9.415, 21.683], [-0.137, 7.24, 16.362], [2.173, 5.396, 17.861], [7.337, 3.835, 17.712], [1.975, 7.947, 23.074], [3.722, 6.658, 23.441], [0.48, 5.332, 19.842], [8.976, 2.698, 23.076], [7.43, 0.153, 19.894], [3.726, 5.283, 21.973], [7.228, 3.848, 23.504], [7.228, 6.656, 23.444], [3.727, 1.408, 23.451], [8.932, 8.734, 19.614], [1.975, 4.167, 21.685], [3.569, 8.06, 19.63], [2.366, 1.598, 14.847], [8.976, 4.162, 21.681], [5.476, 2.698, 23.077], [8.976, 7.947, 23.075], [0.162, 7.938, 19.208], [0.226, 6.656, 23.448], [3.727, 0.036, 21.978], [1.97, 6.693, 21.49], [8.067, 1.676, 14.892], [0.226, 1.407, 23.449], [-0.261, -0.016, 19.798], [9.225, 7.027, 12.59], [0.114, 4.136, 18.24], [1.977, 1.445, 21.496], [5.937, 5.113, 18.804], [9.003, 1.6, 19.443], [1.976, 2.7, 23.078], [8.842, 5.193, 17.939], [5.041, 7.66, 17.515], [2.118, 1.583, 19.216], [5.477, 4.165, 21.686], [5.476, 6.691, 21.492], [5.68, 1.251, 19.235], [8.682, 9.418, 17.734], [6.462, 1.85, 17.303], [2.099, 6.525, 14.571], [7.227, 0.033, 21.976], [0.225, 5.285, 21.974], [5.546, 4.252, 16.629], [3.268, 4.029, 15.804], [7.226, 1.406, 23.446], [0.227, 0.035, 21.977], [1.542, 2.676, 17.445], [7.228, 5.282, 21.974], [8.979, 6.69, 21.492], [5.476, 7.948, 23.074], [1.977, 9.419, 21.686], [9.136, 6.099, 14.249], [0.346, 9.279, 17.079], [7.206, 2.752, 19.515], [1.98, 6.626, 12.773], [0.435, 4.806, 16.244], [3.664, 9.805, 15.988], [6.488, 1.214, 15.56], [2.134, 7.844, 17.412], [1.561, 2.96, 15.596], [3.685, 5.498, 19.816], [1.023, 9.662, 15.084], [8.943, 5.954, 16.023], [3.167, 9.339, 13.016], [5.242, 2.397, 14.793], [8.173, 4.11, 15.634], [5.163, 5.162, 14.242], [9.151, 2.68, 17.773], [3.694, 6.275, 12.274], [2.606, 10.233, 14.626], [1.47, 6.382, 16.243], [6.546, 9.924, 15.579], [10.035, 9.74, 11.227], [3.945, 2.648, 18.824]]}, "run_times": ["melt and quench of 2 cells with the learned potential PET-MAD, 64 runs (167 atoms): 3,027 to 7,310 s each on 4 vCPUs (AMD EPYC, Intel Xeon).", "r²SCAN relaxation, 128 runs (167 atoms): 113 to 884 s each on 16 vCPUs (AMD EPYC, Intel Xeon).", "HSE06 single point, 4 runs (167 atoms): 478 to 940 s each on 16 vCPUs (AMD EPYC, Intel Xeon)."]}